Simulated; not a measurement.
{"subject": "Diffusion of Ru along the Σ5 (310)[001] symmetric tilt boundary of W (bcc)", "series": ["Solutes and the host's own atoms diffusing along the Σ5 (310)[001] symmetric tilt boundary of W (bcc), in which the moving element changes", "Diffusion of Ru along grain boundaries of W (bcc), in which the boundary changes", "Diffusion of Ru along the Σ5 (310)[001] symmetric tilt boundary of metals, in which the host changes"], "method": "Plane-wave PAW r²SCAN in our DFT code, at a cutoff of 450 eV, with no spin–orbit coupling, zero-point energy, tunnelling or entropy. The periodic cell has 130 sites and one defect, 9.4 Å from its images. Its size is fixed, as are the atoms at its second boundary, 13.3 Å away. The perfect crystal's cell has 128 sites, and meshes that are about as dense. A learned potential proposed the defect's forms and the hops between them, some of several atoms at once, within about 4.5 Å of the boundary. An optimiser of ours then relaxed on r²SCAN's forces the forms that might be lowest, and the forms and saddles of the lowest routes, aiming at 0.03 eV/Å, on 5 k-points and with a Gaussian smearing of 0.25 eV. Those runs had no spin. It passed by those of the host's hops that the potential, corrected by the case's DFT results, put about 0.3 eV or more under their route's top. For some lesser hop it found only a path that stays under the route's top, and no saddle. Hops in which atoms pass from site to site in a ring round the cell were left out. Each relaxed hop was traced from end to end, in steps that move no atom by more than about 1 Å, so a short one may have no points but its ends and its top. No frequencies were calculated. Each energy is a single point on 26 k-points, with a search for lower electronic states, extrapolated from a smearing of 0.15 eV. There the program solves a few k-points and interpolates to the rest, and the search's trials take a coarser mesh. The other methods are such single points on r²SCAN's deciding structures, on 26 k-points, scaled to their own volume of W: PBEsol (360 eV, lengths × 0.9952) and RPBE (360 eV, lengths × 1.0091). Lengths, charges and moments are r²SCAN's. A route is a chain of hops that carries Ru on without end, at least partly along the named direction, and its migration barrier is its highest point over that defect's lowest form. A guest and its vacancy or extra atom travel together, within about half the cell's width, so routes on which they part are left out. Each activation energy counts from the lowest state in its own cell, so where the boundary binds the mover it can have a higher one than the crystal and still carry more. An activation energy adds the cost of forming that defect from the lowest state of Ru in the same cell, with the host's atoms taken from or given to the perfect crystal.", "known_errors": "In random cases without a gap, a second search, twice as hard and on another potential, changed the easiest direction's value by 0.03 eV on average (2% of the mean value), and by over 0.1 eV in 4 of 32, and the other direction's by 0.02 eV on average (1% of the mean value), and by over 0.1 eV in 3 of 32. In tests, mostly of metals' grain boundaries, a new search in a cell of about twice the area changed the easiest direction's value by 0.15 eV on average (8% of the mean value), and by over 0.1 eV in 7 of 12, and the other direction's by 0.13 eV on average (6% of the mean value), and by over 0.1 eV in 3 of 11. One ordered boundary or interface at 0 K isn't a real one, which is more disordered and has many routes.", "lab_check": "This sort missed its lab check, of activation energies in metals. Differences between guests in one metal were off by 0.41 eV, or 148% of their measured size. Differences between metals' self-diffusion were off by 0.50 eV, or 54% of their measured size. Most guests' measurements are of the triple product, which includes segregation, and were compared with the route's top over the guest in the perfect crystal. The median of three of our higher-energy boundaries stood for a polycrystal. Each was taken in its easiest direction, though a real polycrystal needs the harder ones too.", "clean_boundary": {"method": "r²SCAN", "crystal": "bcc", "sigma": 5, "disorientation_deg": 36.87, "energy_J_m2": 2.387, "excess_volume_A": 0.31, "work_of_separation_J_m2": 5.77, "roomiest_hole_radius_A": 2.23, "roomiest_hole_radius_in_the_bulk_A": 1.77, "repeat_in_coincidence_cells": 1, "found_by": "A search of 2,115 trials on interatomic potentials, ranked by the learned PET-MAD, varied the grains' slide, the boundary's number of atoms and its repeat, at the crystal's composition. r²SCAN relaxed the lowest candidates, and this is the lowest of those that ended soundly, or the simplest that ties with it."}, "doubts": ["Some of these results are doubtful; see the notes after them."], "in_the_perfect_crystal": [{"defect": "Ru on a site", "searched": {"PET-MAD": {"starts": 5, "forms": 1}, "r²SCAN": {"forms": 1}}, "forms": [{"form": "A", "Ru": {"neighbours_A": {"W": [2.75, 2.75, 2.75, 2.75, 2.75, 2.76, 2.76, 2.76, 3.14, 3.14, 3.14, 3.14, 3.15, 3.15]}, "next_atom_beyond_those_A": 4.48, "Voronoi_volume_A3": 15.9, "from_the_nearest_W_site_A": 0.0, "Bader_charge_e": -0.75}, "over_the_lowest_form_eV": {"r²SCAN": 0.0}}], "lowest_form_over_the_lowest_state_of_Ru_here_eV": {"r²SCAN": 0.0, "PBEsol": 0.0, "RPBE": 0.0}}, {"defect": "Ru in place of W, with one W vacancy", "searched": {"PET-MAD": {"starts": 25, "forms": 5, "paths": 12}, "r²SCAN": {"forms": 2, "paths": 2, "further_tops_looked_at": 1}}, "forms": [{"form": "A", "Ru": {"neighbours_A": {"W": [2.71, 2.73, 2.73, 2.73, 2.74, 2.74, 2.74, 3.14, 3.14, 3.14, 3.15, 3.15, 3.15]}, "next_atom_beyond_those_A": 4.46, "Voronoi_volume_A3": 17.2, "from_the_nearest_W_site_A": 0.01, "Bader_charge_e": -0.71}, "emptiest_W_site_before_it_was_emptied": {"neighbours_A": {"W": [2.74, 2.74, 2.74, 2.74, 2.74, 2.74, 2.74, 2.74, 3.17, 3.17, 3.17, 3.17, 3.17, 3.17]}, "next_atom_beyond_those_A": 4.48, "Voronoi_volume_A3": 15.9}, "nearest_atom_to_that_site_now_A": 2.7, "Ru_to_that_A": 2.76, "over_the_lowest_form_eV": {"r²SCAN": 0.0}}, {"form": "B", "Ru": {"neighbours_A": {"W": [2.71, 2.71, 2.71, 2.71, 2.78, 2.78, 2.78, 2.78, 3.14, 3.14, 3.14, 3.14, 3.2]}, "next_atom_beyond_those_A": 4.43, "Voronoi_volume_A3": 16.1, "from_the_nearest_W_site_A": 0.04, "Bader_charge_e": -0.85}, "emptiest_W_site_before_it_was_emptied": {"neighbours_A": {"W": [2.74, 2.74, 2.74, 2.74, 2.74, 2.74, 2.74, 2.74, 3.17, 3.17, 3.17, 3.17, 3.17, 3.17]}, "next_atom_beyond_those_A": 4.48, "Voronoi_volume_A3": 15.9}, "nearest_atom_to_that_site_now_A": 2.71, "Ru_to_that_A": 3.13, "over_the_lowest_form_eV": {"r²SCAN": 0.29}}], "lowest_form_over_the_lowest_state_of_Ru_here_eV": {"r²SCAN": 3.04, "PBEsol": 2.91, "RPBE": 2.7}, "main_hops": [{"hop": 1, "between_forms": ["A", "A"], "atoms_that_move_A": [["Ru", 2.77]], "Ru_at_the_top": {"neighbours_A": {"W": [2.66, 2.66, 2.66, 2.66, 2.66, 2.66]}, "next_atom_beyond_those_A": 3.37, "Voronoi_volume_A3": 19.2, "Bader_charge_e": -0.54}, "top_over_its_two_ends_eV": {"r²SCAN": [1.43, 1.43]}, "top_over_the_lowest_form_eV": {"r²SCAN": 1.43}}, {"hop": 2, "between_forms": ["A", "B"], "atoms_that_move_A": [["W", 2.67]], "W_at_the_top": {"neighbours_A": {"W": [2.64, 2.64, 2.7, 2.7, 2.73], "Ru": [2.65]}, "next_atom_beyond_those_A": 3.24, "Voronoi_volume_A3": 19.5, "Bader_charge_e": 0.21}, "top_over_its_two_ends_eV": {"r²SCAN": [1.81, 1.52]}, "top_over_the_lowest_form_eV": {"r²SCAN": 1.81}}], "lowest_route_in_any_direction": {"hops_in_a_repeat": 5, "repeat_A": 2.74, "highest_hop": 2, "migration_barrier_eV": {"r²SCAN": 1.81, "PBEsol": 1.63, "RPBE": 1.59}}}, {"defect": "Ru as an interstitial, or on a site beside an interstitial W atom", "not_calculated": "The learned potential put this defect's forms, and any routes that it found, over 1 eV above another's."}], "at_the_boundary": [{"defect": "Ru on a site", "searched": {"PET-MAD": {"starts": 21, "forms": 5}, "r²SCAN": {"forms": 1}}, "forms": [{"form": "A", "Ru": {"height_A": 1.29, "neighbours_A": {"W": [2.52, 2.64, 2.64, 2.65, 2.72, 2.74]}, "next_atom_beyond_those_A": 3.05, "Voronoi_volume_A3": 16.5, "from_the_nearest_W_site_A": 0.1, "Bader_charge_e": -0.75}, "over_the_lowest_form_eV": {"r²SCAN": 0.0}}], "lowest_form_over_the_lowest_state_of_Ru_here_eV": {"r²SCAN": 0.0, "PBEsol": 0.0, "RPBE": 0.0}}, {"defect": "Ru in place of W, with one W vacancy", "searched": {"PET-MAD": {"starts": 165, "forms": 173, "paths": 715}, "r²SCAN": {"forms": 35, "paths": 18, "further_tops_looked_at": 16}}, "forms": [{"form": "A", "Ru": {"height_A": 1.27, "neighbours_A": {"W": [2.49, 2.63, 2.64, 2.64, 2.72, 2.74, 3.04, 3.07, 3.08, 3.09, 3.12, 3.25]}, "next_atom_beyond_those_A": 4.02, "Voronoi_volume_A3": 16.3, "from_the_nearest_W_site_A": 0.12, "Bader_charge_e": -0.81}, "emptiest_W_site_before_it_was_emptied": {"height_A": 1.23, "neighbours_A": {"W": [2.57, 2.66, 2.67, 2.67, 2.74, 2.76]}, "next_atom_beyond_those_A": 3.08, "Voronoi_volume_A3": 16.9}, "nearest_atom_to_that_site_now_A": 2.27, "Ru_to_that_A": 3.57, "over_the_lowest_form_eV": {"r²SCAN": 0.0}}, {"form": "B", "Ru": {"height_A": 1.31, "neighbours_A": {"W": [2.51, 2.59, 2.61, 2.64, 2.74, 2.77, 3.01, 3.08, 3.09, 3.11]}, "next_atom_beyond_those_A": 3.29, "Voronoi_volume_A3": 16.6, "from_the_nearest_W_site_A": 0.13, "Bader_charge_e": -0.87}, "emptiest_W_site_before_it_was_emptied": {"height_A": 1.23, "neighbours_A": {"W": [2.57, 2.66, 2.67, 2.67, 2.74, 2.76]}, "next_atom_beyond_those_A": 3.08, "Voronoi_volume_A3": 16.9}, "nearest_atom_to_that_site_now_A": 2.27, "Ru_to_that_A": 3.27, "over_the_lowest_form_eV": {"r²SCAN": 0.02}}, {"form": "C", "Ru": {"height_A": 1.3, "neighbours_A": {"W": [2.51, 2.6, 2.63, 2.63, 2.71, 2.71, 3.01, 3.06, 3.09, 3.16, 3.26]}, "next_atom_beyond_those_A": 3.62, "Voronoi_volume_A3": 16.6, "from_the_nearest_W_site_A": 0.11, "Bader_charge_e": -0.85}, "emptiest_W_site_before_it_was_emptied": {"height_A": 1.23, "neighbours_A": {"W": [2.57, 2.66, 2.67, 2.67, 2.74, 2.76]}, "next_atom_beyond_those_A": 3.08, "Voronoi_volume_A3": 16.9}, "nearest_atom_to_that_site_now_A": 2.28, "Ru_to_that_A": 3.08, "over_the_lowest_form_eV": {"r²SCAN": 0.04}}, {"form": "D", "Ru": {"height_A": 2.23, "neighbours_A": {"W": [2.64, 2.67, 2.68, 2.69, 2.71, 2.73, 2.82, 3.06, 3.12, 3.13, 3.16, 3.21]}, "next_atom_beyond_those_A": 4.13, "Voronoi_volume_A3": 16.4, "from_the_nearest_W_site_A": 0.1, "Bader_charge_e": -0.9}, "emptiest_W_site_before_it_was_emptied": {"height_A": 1.23, "neighbours_A": {"W": [2.57, 2.66, 2.67, 2.67, 2.74, 2.76]}, "next_atom_beyond_those_A": 3.08, "Voronoi_volume_A3": 16.9}, "nearest_atom_to_that_site_now_A": 2.3, "Ru_to_that_A": 3.11, "over_the_lowest_form_eV": {"r²SCAN": 0.57}}, {"form": "E", "Ru": {"height_A": 1.3, "neighbours_A": {"W": [2.52, 2.6, 2.61, 2.62, 2.69, 2.75, 3.01, 3.13, 3.15, 3.15]}, "next_atom_beyond_those_A": 3.4, "Voronoi_volume_A3": 16.7, "from_the_nearest_W_site_A": 0.09, "Bader_charge_e": -0.84}, "emptiest_W_site_before_it_was_emptied": {"height_A": 2.15, "neighbours_A": {"W": [2.67, 2.68, 2.73, 2.74, 2.76, 2.76, 2.77, 3.02, 3.14, 3.17, 3.17, 3.18, 3.19]}, "next_atom_beyond_those_A": 4.03, "Voronoi_volume_A3": 16.5}, "nearest_atom_to_that_site_now_A": 1.59, "Ru_to_that_A": 3.12, "host_atoms_well_off_their_sites": 1, "over_the_lowest_form_eV": {"r²SCAN": 0.58}}, {"form": "F", "Ru": {"height_A": 0.24, "neighbours_A": {"W": [2.69, 2.69, 2.74, 2.81, 2.92, 3.08, 3.1, 3.12, 3.17, 3.18]}, "next_atom_beyond_those_A": 3.4, "Voronoi_volume_A3": 20.2, "from_the_nearest_W_site_A": 0.35, "Bader_charge_e": -0.53}, "emptiest_W_site_before_it_was_emptied": {"height_A": 2.15, "neighbours_A": {"W": [2.67, 2.68, 2.73, 2.74, 2.76, 2.76, 2.77, 3.02, 3.14, 3.17, 3.17, 3.18, 3.19]}, "next_atom_beyond_those_A": 4.03, "Voronoi_volume_A3": 16.5}, "nearest_atom_to_that_site_now_A": 2.48, "Ru_to_that_A": 2.48, "over_the_lowest_form_eV": {"r²SCAN": 1.14}}, {"form": "G", "Ru": {"height_A": 1.29, "neighbours_A": {"W": [2.48, 2.63, 2.64, 2.64, 2.67, 2.69, 2.89, 2.94, 3.14, 3.15]}, "next_atom_beyond_those_A": 3.39, "Voronoi_volume_A3": 16.2, "from_the_nearest_W_site_A": 0.15, "Bader_charge_e": -0.78}, "emptiest_W_site_before_it_was_emptied": {"height_A": 3.16, "neighbours_A": {"W": [2.66, 2.73, 2.74, 2.74, 2.74, 2.74, 2.76, 2.76, 3.16, 3.16, 3.17, 3.17, 3.19, 3.34]}, "next_atom_beyond_those_A": 4.39, "Voronoi_volume_A3": 15.9}, "nearest_atom_to_that_site_now_A": 1.7, "Ru_to_that_A": 2.71, "host_atoms_well_off_their_sites": 3, "over_the_lowest_form_eV": {"r²SCAN": 1.37}}, {"form": "H", "Ru": {"height_A": 2.17, "neighbours_A": {"W": [2.65, 2.68, 2.73, 2.73, 2.74, 2.8, 2.96, 3.11, 3.12, 3.15, 3.17, 3.21]}, "next_atom_beyond_those_A": 4.06, "Voronoi_volume_A3": 18.7, "from_the_nearest_W_site_A": 0.07, "Bader_charge_e": -0.71}, "emptiest_W_site_before_it_was_emptied": {"height_A": 0.0, "neighbours_A": {"W": [2.67, 2.67, 2.68, 2.68, 3.02, 3.02, 3.08, 3.08, 3.17, 3.17, 3.24, 3.24, 3.34, 3.34]}, "next_atom_beyond_those_A": 4.26, "Voronoi_volume_A3": 18.0}, "nearest_atom_to_that_site_now_A": 2.42, "Ru_to_that_A": 2.66, "over_the_lowest_form_eV": {"r²SCAN": 1.4}}, {"form": "I", "Ru": {"height_A": 0.01, "neighbours_A": {"W": [2.44, 2.44, 2.55, 2.55, 2.62, 2.85, 2.86]}, "next_atom_beyond_those_A": 3.44, "Voronoi_volume_A3": 17.8, "from_the_nearest_W_site_A": 1.83, "Bader_charge_e": -0.87}, "emptiest_W_site_before_it_was_emptied": {"height_A": 1.23, "neighbours_A": {"W": [2.57, 2.66, 2.67, 2.67, 2.74, 2.76]}, "next_atom_beyond_those_A": 3.08, "Voronoi_volume_A3": 16.9}, "nearest_atom_to_that_site_now_A": 1.85, "Ru_to_that_A": 1.85, "over_the_lowest_form_eV": {"r²SCAN": 1.81}}], "lowest_form_over_the_lowest_state_of_Ru_here_eV": {"r²SCAN": 2.17, "PBEsol": 2.15, "RPBE": 2.0}, "main_hops": [{"hop": 1, "between_forms": ["A", "I"], "atoms_that_move_A": [["Ru", 1.94]], "Ru_at_the_top": {"height_A": 0.42, "neighbours_A": {"W": [2.4, 2.45, 2.52, 2.63, 2.77, 2.83, 3.03]}, "next_atom_beyond_those_A": 3.1, "Voronoi_volume_A3": 17.7, "Bader_charge_e": -0.84}, "top_over_its_two_ends_eV": {"r²SCAN": [1.87, 0.06]}, "top_over_the_lowest_form_eV": {"r²SCAN": 1.87}}, {"hop": 2, "between_forms": ["G", "E"], "atoms_that_move_A": [["W", 1.66], ["W", 0.85]], "W_at_the_top": {"height_A": 2.71, "neighbours_A": {"Ru": [2.56], "W": [2.6, 2.71, 2.74, 2.75, 2.82, 2.83]}, "next_atom_beyond_those_A": 3.18, "Voronoi_volume_A3": 17.7, "Bader_charge_e": 0.15}, "top_over_its_two_ends_eV": {"r²SCAN": [0.58, 1.37]}, "top_over_the_lowest_form_eV": {"r²SCAN": 1.95}}, {"hop": 3, "between_forms": ["F", "H"], "atoms_that_move_A": [["Ru", 2.46]], "Ru_at_the_top": {"height_A": 1.22, "neighbours_A": {"W": [2.6, 2.63, 2.69, 2.84, 2.89, 2.91]}, "next_atom_beyond_those_A": 3.2, "Voronoi_volume_A3": 20.6, "Bader_charge_e": -0.49}, "top_over_its_two_ends_eV": {"r²SCAN": [1.02, 0.76]}, "top_over_the_lowest_form_eV": {"r²SCAN": 2.16}}, {"hop": 4, "between_forms": ["one that isn't listed", "one that isn't listed"], "atoms_that_move_A": [["W", 2.35]], "W_at_the_top": {"height_A": 0.66, "neighbours_A": {"W": [2.53, 2.62, 2.71, 2.75, 2.96, 3.19], "Ru": [2.96]}, "next_atom_beyond_those_A": 3.29, "Voronoi_volume_A3": 20.7, "Bader_charge_e": 0.18}, "top_over_the_lowest_form_eV": {"r²SCAN": 2.42}}, {"hop": 5, "between_forms": ["one that isn't listed", "one that isn't listed"], "atoms_that_move_A": [["W", 2.7]], "W_at_the_top": {"height_A": 1.57, "neighbours_A": {"W": [2.58, 2.61, 2.77, 2.8, 2.84], "Ru": [2.73]}, "next_atom_beyond_those_A": 3.26, "Voronoi_volume_A3": 20.1, "Bader_charge_e": 0.14}, "top_over_the_lowest_form_eV": {"r²SCAN": 2.43}}, {"hop": 6, "between_forms": ["D", "H"], "atoms_that_move_A": [["W", 2.32]], "W_at_the_top": {"height_A": 0.71, "neighbours_A": {"W": [2.55, 2.66, 2.76, 2.93, 2.94, 3.2], "Ru": [2.6]}, "next_atom_beyond_those_A": 3.37, "Voronoi_volume_A3": 21.0, "Bader_charge_e": 0.26}, "top_over_its_two_ends_eV": {"r²SCAN": [1.95, 1.12]}, "top_over_the_lowest_form_eV": {"r²SCAN": 2.51}}], "lowest_route_along_[001]": {"hops_in_a_repeat": 23, "repeat_A": {"[001]": 3.17, "[1-30]": 0.0}, "highest_hop": 2, "migration_barrier_eV": {"r²SCAN": 1.95, "PBEsol": 1.68, "RPBE": 1.64}}, "lowest_route_along_[1-30]": {"hops_in_a_repeat": 22, "repeat_A": {"[001]": 1.59, "[1-30]": 5.01}, "highest_hop": 6, "migration_barrier_eV": {"r²SCAN": 2.51, "PBEsol": 2.45, "RPBE": 2.31}}}, {"defect": "Ru as an interstitial, or on a site beside an interstitial W atom", "searched": {"PET-MAD": {"starts": 156, "forms": 56, "paths": 808}, "r²SCAN": {"forms": 5, "paths": 4, "further_tops_looked_at": 27}}, "forms": [{"form": "A", "Ru": {"height_A": 0.0, "neighbours_A": {"W": [2.37, 2.37, 2.54, 2.54, 2.57, 2.57, 2.66, 2.66, 2.92]}, "next_atom_beyond_those_A": 3.75, "Voronoi_volume_A3": 13.3, "from_the_nearest_W_site_A": 1.97, "Bader_charge_e": -1.15}, "over_the_lowest_form_eV": {"r²SCAN": 0.0}}, {"form": "B", "Ru": {"height_A": 1.2, "neighbours_A": {"W": [2.39, 2.41, 2.52, 2.56, 2.59, 2.66, 2.78]}, "next_atom_beyond_those_A": 3.01, "Voronoi_volume_A3": 14.7, "from_the_nearest_W_site_A": 1.16, "Bader_charge_e": -0.97}, "W_atom_farthest_off_a_site": {"height_A": 0.48, "neighbours_A": {"Ru": [2.39], "W": [2.47, 2.57, 2.64, 2.69, 2.7, 2.95, 2.96, 2.97]}, "next_atom_beyond_those_A": 3.17, "Voronoi_volume_A3": 15.1, "from_the_nearest_W_site_A": 1.35}, "Ru_to_that_A": 2.39, "host_atoms_well_off_their_sites": 1, "over_the_lowest_form_eV": {"r²SCAN": 0.47}}, {"form": "C", "Ru": {"height_A": 0.39, "neighbours_A": {"W": [2.41, 2.44, 2.55, 2.58, 2.59, 2.72, 2.84, 2.92, 2.94]}, "next_atom_beyond_those_A": 3.21, "Voronoi_volume_A3": 14.7, "from_the_nearest_W_site_A": 1.49, "Bader_charge_e": -0.96}, "host_atoms_well_off_their_sites": 1, "over_the_lowest_form_eV": {"r²SCAN": 0.51}}], "lowest_form_over_the_lowest_state_of_Ru_here_eV": {"r²SCAN": 1.73, "PBEsol": 1.6, "RPBE": 1.57}, "main_hops": [{"hop": 1, "between_forms": ["C", "B"], "atoms_that_move_A": [["Ru", 2.24], ["W", 1.19], ["W", 1.05]], "Ru_at_the_top": {"height_A": 0.75, "neighbours_A": {"W": [2.43, 2.5, 2.56, 2.57, 2.61, 2.71, 2.8]}, "next_atom_beyond_those_A": 3.24, "Voronoi_volume_A3": 15.6, "Bader_charge_e": -0.87}, "top_over_its_two_ends_eV": {"r²SCAN": [1.16, 1.19]}, "top_over_the_lowest_form_eV": {"r²SCAN": 1.66}}], "lowest_route_along_[001]": {"hops_in_a_repeat": 5, "repeat_A": {"[001]": 1.59, "[1-30]": 5.01}, "highest_hop": 1, "migration_barrier_eV": {"r²SCAN": 1.66, "PBEsol": 1.49, "RPBE": 1.51}}, "lowest_route_along_[1-30]": {"hops_in_a_repeat": 5, "repeat_A": {"[001]": 1.59, "[1-30]": 5.01}, "highest_hop": 1, "migration_barrier_eV": {"r²SCAN": 1.66, "PBEsol": 1.49, "RPBE": 1.51}}}], "result": {"in the perfect crystal": {"carried_in_r²SCAN_by": "Ru in place of W, with one W vacancy", "activation_energy_eV": {"r²SCAN": 4.84, "PBEsol": 4.55, "RPBE": 4.29}}, "along [001]": {"carried_in_r²SCAN_by": "Ru as an interstitial, or on a site beside an interstitial W atom", "activation_energy_eV": {"r²SCAN": 3.39, "PBEsol": 3.09, "RPBE": 3.08}}, "along [1-30]": {"carried_in_r²SCAN_by": "Ru as an interstitial, or on a site beside an interstitial W atom", "activation_energy_eV": {"r²SCAN": 3.39, "PBEsol": 3.09, "RPBE": 3.08}}, "segregation_energy_eV_negative_if_bound": {"r²SCAN": -1.04, "PBEsol": -0.98, "RPBE": -0.96}, "easiest_top_over_the_lowest_state_in_the_perfect_crystal_eV": {"r²SCAN": 2.36, "PBEsol": 2.11, "RPBE": 2.12}, "easiest_direction_less_the_perfect_crystal_eV": {"r²SCAN": -1.45, "PBEsol": -1.45, "RPBE": -1.21}, "agreement": "The methods agree on the sign. In r²SCAN, PBEsol and RPBE the activation energy is lower along the boundary. They span 0.24 eV, or 17% of the largest.", "with_the_segregation_energy_counted": {"about": "That difference plus the segregation energy is the change in the activation energy of the flux of Ru, while it's dilute and in equilibrium with the perfect crystal. A strongly bound one soon fills its sites, and then gains less.", "easiest_direction_less_the_perfect_crystal_eV": {"r²SCAN": -2.49, "PBEsol": -2.44, "RPBE": -2.17}, "agreement": "The methods agree on the sign. In r²SCAN, PBEsol and RPBE that flux has a lower activation energy along the boundary. They span 0.32 eV, or 13% of the largest."}, "second_code": "On the same structures and the relaxations' k-points, r²SCAN gives the easiest route a migration barrier of 1.72 eV in our DFT code and 1.74 eV in VASP, 1% apart.", "log10_rates": {"about": "The common logarithm of (kT/h) exp(−E/kT), per second, with that activation energy as E. The prefactor is assumed, and entropies and correlation are left out, so it may be off by a few powers of ten.", "at_100_C": {"easiest direction": {"r²SCAN": -32.9, "PBEsol": -28.8, "RPBE": -28.7, "spread": 4.2}, "perfect crystal": {"r²SCAN": -52.5, "PBEsol": -48.6, "RPBE": -45.1, "spread": 7.4}}, "at_400_C": {"easiest direction": {"r²SCAN": -12.2, "PBEsol": -10.0, "RPBE": -9.9, "spread": 2.3}, "perfect crystal": {"r²SCAN": -23.1, "PBEsol": -20.9, "RPBE": -19.0, "spread": 4.1}}}}, "structures": {"of": "Ru as an interstitial, or on a site beside an interstitial W atom, at the boundary, relaxed in r²SCAN", "cell_A": [[7.9225, 5.0106, 0.0], [-7.9225, 5.0106, 0.0], [0.0, 0.0, 26.6772]], "boundary_at_z_A": 13.34, "symbols": "W W W W W W W W W W W W W W W W W W W W W W W W W W W W W W W W W W W W W W W W W W W W W W W W W W W W W W W W W W W W W W W W W W W W W W W W W W W W W W W W W W W W W W W W W W W W W W W W W W W W W W W W W W W W W W W W W W W W W W W W W W W W W W W W W W Ru", "lowest_form_A": [[-1.58, 9.49, 0.0], [-1.21, 6.52, 1.23], [-1.96, 6.52, 25.45], [1.58, 9.49, 0.0], [1.96, 6.52, 1.23], [1.21, 6.52, 25.45], [3.17, 4.48, 0.0], [3.54, 1.51, 1.23], [2.8, 1.51, 25.45], [4.75, 9.49, 0.0], [5.13, 6.52, 1.23], [4.38, 6.52, 25.45], [7.92, 9.49, 0.0], [8.3, 6.52, 1.23], [7.55, 6.52, 25.45], [-2.88, 8.52, 2.13], [-2.88, 5.5, 3.15], [-1.3, 7.52, 4.16], [-2.89, 9.52, 5.14], [-2.9, 6.51, 6.13], [-1.31, 8.52, 7.14], [-4.5, 5.5, 8.13], [-2.9, 7.51, 9.12], [-1.31, 9.52, 10.13], [-1.34, 6.5, 11.15], [-3.12, 5.46, 13.34], [-3.2, 8.63, 14.78], [-1.82, 6.48, 15.53], [-1.78, 9.56, 16.63], [-3.42, 7.51, 17.56], [-1.85, 5.51, 18.54], [-1.85, 8.52, 19.55], [-3.44, 6.51, 20.54], [-0.28, 9.52, 21.54], [-1.87, 7.52, 22.52], [-3.46, 5.5, 23.53], [-3.46, 8.52, 24.54], [0.29, 8.52, 2.13], [0.29, 5.5, 3.15], [1.87, 7.52, 4.16], [0.28, 9.52, 5.14], [0.28, 6.51, 6.13], [1.86, 8.52, 7.15], [-1.34, 5.52, 8.12], [0.27, 7.51, 9.12], [1.84, 9.51, 10.14], [1.85, 6.5, 11.16], [0.32, 8.47, 12.09], [-0.03, 5.57, 13.33], [-0.28, 8.5, 14.61], [1.33, 6.48, 15.5], [1.34, 9.51, 16.55], [-0.25, 7.5, 17.56], [1.32, 5.5, 18.53], [1.32, 8.51, 19.53], [-0.27, 6.51, 20.54], [2.89, 9.52, 21.54], [1.3, 7.52, 22.52], [-0.29, 5.5, 23.53], [-0.29, 8.52, 24.54], [1.87, 3.51, 2.13], [1.88, 0.49, 3.15], [3.45, 2.51, 4.16], [1.86, 4.51, 5.14], [1.86, 1.5, 6.13], [3.44, 3.51, 7.14], [0.26, 0.5, 8.14], [1.84, 2.5, 9.11], [3.43, 4.51, 10.14], [3.42, 1.45, 11.06], [1.62, 3.62, 11.9], [1.53, 0.45, 13.34], [1.16, 3.53, 14.61], [2.91, 1.45, 15.62], [2.91, 4.51, 16.53], [1.32, 2.5, 17.55], [2.91, 0.49, 18.55], [2.9, 3.51, 19.53], [1.31, 1.5, 20.55], [4.47, 4.51, 21.54], [2.88, 2.51, 22.52], [1.29, 0.49, 23.53], [1.29, 3.51, 24.54], [3.46, 8.52, 2.13], [3.46, 5.5, 3.15], [5.04, 7.52, 4.16], [3.45, 9.52, 5.14], [3.45, 6.51, 6.14], [5.02, 8.51, 7.14], [1.85, 5.51, 8.13], [3.43, 7.5, 9.14], [5.0, 9.51, 10.13], [5.0, 6.48, 11.18], [3.49, 8.49, 12.09], [3.17, 5.48, 13.34], [2.84, 8.49, 14.59], [4.48, 6.5, 15.51], [4.5, 9.51, 16.54], [2.91, 7.5, 17.54], [4.48, 5.51, 18.55], [4.48, 8.52, 19.53], [2.89, 6.51, 20.54], [6.06, 9.52, 21.53], [4.46, 7.52, 22.52], [2.88, 5.5, 23.53], [2.88, 8.52, 24.54], [6.62, 8.52, 2.13], [6.63, 5.5, 3.15], [8.21, 7.52, 4.15], [6.61, 9.52, 5.14], [6.61, 6.51, 6.13], [8.19, 8.51, 7.13], [5.02, 5.5, 8.15], [6.58, 7.5, 9.12], [8.11, 9.56, 10.05], [8.15, 6.48, 11.15], [6.62, 8.5, 12.07], [6.37, 5.57, 13.35], [6.02, 8.47, 14.59], [7.68, 6.5, 15.53], [7.65, 9.52, 16.55], [6.07, 7.51, 17.56], [7.67, 5.51, 18.56], [7.65, 8.52, 19.54], [6.06, 6.51, 20.55], [9.23, 9.52, 21.54], [7.64, 7.52, 22.52], [6.04, 5.5, 23.53], [6.05, 8.52, 24.54], [-2.75, 8.54, 12.07], [-4.76, 7.56, 13.34]], "top_of_the_easiest_route_A": [[-1.58, 9.49, 0.0], [-1.21, 6.52, 1.23], [-1.96, 6.52, 25.45], [1.58, 9.49, 0.0], [1.96, 6.52, 1.23], [1.21, 6.52, 25.45], [3.17, 4.48, 0.0], [3.54, 1.51, 1.23], [2.8, 1.51, 25.45], [4.75, 9.49, 0.0], [5.13, 6.52, 1.23], [4.38, 6.52, 25.45], [7.92, 9.49, 0.0], [8.3, 6.52, 1.23], [7.55, 6.52, 25.45], [-2.88, 8.49, 2.13], [-2.89, 5.44, 3.14], [-1.32, 7.43, 4.15], [-2.92, 9.41, 5.13], [-2.94, 6.38, 6.14], [-1.35, 8.35, 7.13], [-4.54, 5.32, 8.14], [-3.0, 7.3, 9.14], [-1.38, 9.21, 10.1], [-1.43, 6.36, 11.12], [-3.13, 5.84, 13.39], [-3.29, 8.81, 14.73], [-1.75, 6.74, 15.53], [-1.78, 9.77, 16.6], [-3.38, 7.71, 17.58], [-1.8, 5.69, 18.54], [-1.82, 8.67, 19.55], [-3.41, 6.64, 20.55], [-0.25, 9.63, 21.54], [-1.85, 7.61, 22.53], [-3.45, 5.56, 23.53], [-3.44, 8.56, 24.54], [0.29, 8.49, 2.13], [0.28, 5.44, 3.14], [1.85, 7.44, 4.16], [0.25, 9.41, 5.14], [0.24, 6.38, 6.13], [1.83, 8.35, 7.15], [-1.38, 5.34, 8.11], [0.24, 7.32, 9.14], [1.83, 9.24, 10.19], [1.86, 6.21, 11.05], [1.01, 8.07, 12.51], [-0.11, 5.75, 13.41], [-0.18, 8.86, 14.71], [1.36, 6.74, 15.51], [1.4, 9.76, 16.59], [-0.22, 7.71, 17.57], [1.35, 5.69, 18.54], [1.35, 8.68, 19.55], [-0.24, 6.64, 20.55], [2.92, 9.63, 21.54], [1.32, 7.61, 22.53], [-0.28, 5.56, 23.53], [-0.27, 8.56, 24.54], [1.87, 3.48, 2.13], [1.86, 0.43, 3.14], [3.43, 2.42, 4.15], [1.84, 4.4, 5.13], [1.82, 1.36, 6.14], [3.39, 3.34, 7.11], [0.22, 0.3, 8.13], [1.73, 2.27, 9.12], [3.3, 4.26, 10.0], [3.24, 1.22, 11.11], [1.5, 3.41, 12.0], [1.59, 0.93, 13.48], [1.43, 3.71, 14.56], [3.03, 1.75, 15.54], [2.95, 4.74, 16.57], [1.38, 2.7, 17.55], [2.95, 0.69, 18.55], [2.93, 3.66, 19.55], [1.34, 1.64, 20.55], [4.5, 4.62, 21.54], [2.9, 2.6, 22.53], [1.3, 0.55, 23.52], [1.31, 3.55, 24.54], [3.45, 8.49, 2.13], [3.45, 5.44, 3.14], [5.02, 7.44, 4.16], [3.42, 9.41, 5.14], [3.42, 6.38, 6.13], [4.99, 8.36, 7.14], [1.8, 5.33, 8.08], [3.43, 7.31, 9.13], [4.98, 9.32, 10.16], [4.96, 6.11, 11.12], [3.84, 8.19, 12.3], [2.97, 5.82, 13.49], [2.9, 8.82, 14.6], [4.5, 6.78, 15.57], [4.55, 9.75, 16.56], [2.94, 7.71, 17.57], [4.51, 5.7, 18.56], [4.51, 8.68, 19.54], [2.92, 6.65, 20.55], [6.08, 9.63, 21.54], [4.49, 7.61, 22.53], [2.89, 5.56, 23.53], [2.9, 8.56, 24.54], [6.62, 8.49, 2.13], [6.62, 5.44, 3.15], [8.19, 7.44, 4.15], [6.59, 9.41, 5.13], [6.58, 6.37, 6.14], [8.14, 8.36, 7.12], [4.99, 5.32, 8.1], [6.54, 7.29, 9.16], [8.06, 9.37, 10.04], [8.05, 6.12, 11.17], [6.69, 8.26, 12.13], [6.08, 6.02, 13.58], [6.06, 8.78, 14.6], [7.73, 6.78, 15.55], [7.72, 9.74, 16.54], [6.11, 7.72, 17.56], [7.7, 5.7, 18.56], [7.69, 8.68, 19.54], [6.09, 6.65, 20.55], [9.25, 9.63, 21.53], [7.66, 7.61, 22.53], [6.06, 5.56, 23.53], [6.06, 8.56, 24.54], [-3.89, 8.36, 12.29], [-1.5, 8.64, 12.59]]}, "notes_on_the_results": {"doubts": ["For Ru as an interstitial, or on a site beside an interstitial W atom, at the boundary: at its highest point in either direction the two sides have sheared by 0.5 Å, which one defect couldn't do to a wide boundary, so that barrier may depend on the cell's width."]}, "run_times": ["search for forms and paths on the learned potential PET-MAD, 25 runs (127 to 131 atoms): 1 to 2,058 s each on 8 vCPUs (AMD EPYC 9755).", "search for forms and paths on the learned potential PET-MAD, 2 runs (129 to 131 atoms): 2,312 to 6,207 s each on 16 vCPUs (AMD EPYC 9755).", "force constants on the learned potential PET-MAD, from which DFT's optimiser starts, 20 runs (129 to 131 atoms): 36 to 364 s each on 8 vCPUs (AMD EPYC 9755).", "r²SCAN relaxations of forms, paths and saddles in our DFT code, 27 runs (129 to 131 atoms): 12 to 202 s each on one H100.", "r²SCAN single point, with a search for lower electronic states, in our DFT code, 27 runs (127 to 131 atoms): 34 to 60 s each on one H100.", "PBEsol stresses of the perfect crystal, for its lattice, in our DFT code (1 atoms): 4 s on 16 vCPUs (AMD EPYC).", "PBEsol single point, with a search for lower electronic states, in our DFT code, 11 runs (127 to 131 atoms): 15 to 34 s each on one H100.", "RPBE stresses of the perfect crystal, for its lattice, in our DFT code (1 atoms): 5 s on 16 vCPUs (AMD EPYC).", "RPBE single point, with a search for lower electronic states, in our DFT code, 11 runs (127 to 131 atoms): 17 to 31 s each on one H100.", "r²SCAN relaxations of forms, paths and saddles in our DFT code, 5 runs (127 to 128 atoms): 359 to 1,385 s each on 8 vCPUs (AMD EPYC 9755).", "PBEsol single point, with a search for lower electronic states, in our DFT code (128 atoms): 95 s on 16 vCPUs (AMD EPYC).", "RPBE single point, with a search for lower electronic states, in our DFT code (128 atoms): 134 s on 16 vCPUs (AMD EPYC)."]}